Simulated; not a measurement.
{"formula": "Nb3Rh2Ir3", "space_group": "Immm", "property": "electric field gradients and quadrupole couplings", "method": {"name": "r²SCAN", "program": "dft", "known_error": "These runs use the DFT code's usual PAW data, as the ground state did."}, "notes": ["The gradients are for atoms at rest. Vzz is the tensor's principal value of largest size. A coupling is the size of eQVzz/h, for the isotope's tabulated quadrupole moment Q (Stone, IAEA, INDC(NDS)-0833, 2021). A site's number counts its element's sites in the structure's order.", "Spin–orbit coupling is left out, which can move the gradients at and beside Ir. In our tests it moved some heavy elements' by next to nothing, and Bi's in Bi₂Se₃ by over half.", "The gradients are those of the magnetic state, whose order, uneven filling of the orbitals or slight distortion can give a site a gradient or an asymmetry that the structure's symmetry forbids. Where it makes a site's atoms differ, the largest is given. An NQR line leaves out the hyperfine field of that order, which would split it."], "caution": "Some of these results are doubtful; see the notes after them.", "values": {"sites": {"Nb1": {"Vzz_1e21_V_per_m2": 1.89, "asymmetry": 0.73, "isotope": "93Nb", "quadrupole_coupling_size_MHz": 14.6, "highest_NQR_line_MHz": 2.33}, "Nb2": {"Vzz_1e21_V_per_m2": -0.9, "asymmetry": 0.76, "isotope": "93Nb", "quadrupole_coupling_size_MHz": 6.99, "highest_NQR_line_MHz": 1.11}, "Rh": {"Vzz_1e21_V_per_m2": -1.35, "asymmetry": 0.31}, "Ir1": {"Vzz_1e21_V_per_m2": -2.38, "asymmetry": 0.54, "Vzz_axis": "along c", "isotope": "191Ir", "quadrupole_coupling_size_MHz": 46.9, "highest_NQR_line_MHz": 24.6}, "Ir2": {"Vzz_1e21_V_per_m2": -6.27, "asymmetry": 0.78, "Vzz_axis": "along c", "isotope": "191Ir", "quadrupole_coupling_size_MHz": 124, "highest_NQR_line_MHz": 67.9}}}, "structure": {"cell": {"a": 3.851, "b": 3.937, "c": 16.162}, "sites": [["Nb", "2a", 0, 0, 0], ["Nb", "4j", 0.5, 0, 0.3663], ["Rh", "4i", 0, 0, 0.25], ["Ir", "2c", 0.5, 0.5, 0], ["Ir", "4j", 0.5, 0, 0.1259]], "relaxed_in": "r²SCAN", "starting_structure": "a calculated one from the Alexandria database"}, "ground_state": {"method": "r²SCAN", "program": "dft", "energy_above_hull_meV_per_atom": 62, "magnetic_order": "antiferromagnetic", "kind_of_order_is_decided_in_this_method": false}, "notes_on_the_results": {"notes": ["At Ir1, a coarser mesh of k-points changes the gradient by 12%.", "By Löwdin's projections in the DFT code, Ir1's d orbitals hold 7.90 electrons, and dxy + dx²−y² − (dxz + dyz)/2 − dz² is +0.02, with z along the axis of Vzz; Ir2's d orbitals hold 7.91 electrons, and dxy + dx²−y² − (dxz + dyz)/2 − dz² is +0.03, with z along the axis of Vzz. These counts move charge from anions to cations, so they compare only between sites with like neighbours, and to about 0.03 electron. A positive imbalance makes Vzz more positive, but uneven p orbitals, which aren't counted, often outweigh it.", "The gradient at Ir1 and Ir2 is less sure than the known error says.", "At Nb1, Nb2 and Rh, a coarser mesh of k-points may change the gradient by up to a quarter, or by 0.04 × 10²¹ V/m² where it is small.", "The remaining notes are on the crystal's structure and ground state.", "The magnetic order is undecided, since the lowest states are too close to rank with confidence. DFT often gives a metal weak moments that the real one lacks, so this one's may not be real."]}, "run_times": {"this_property": ["r²SCAN single point with electric field gradients (16 atoms, 864 k-points, spin-polarised): 4.5 min on 16 vCPUs (Intel Xeon).", "r²SCAN single point with electric field gradients on a coarser k-mesh as a check (16 atoms, 392 k-points, spin-polarised): 3.8 min on 16 vCPUs (Intel Xeon).", "r²SCAN single point (16 atoms, 400 k-points, spin-polarised): 37 s on 16 vCPUs (AMD EPYC).", "Together these used 2.4 vCPU-hours."]}}